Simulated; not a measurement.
{"formula": "K2CrF8", "space_group": "C2/m", "property": "orbital make-up of the electronic states", "method": {"name": "r²SCAN, with Löwdin's projections of the states", "program": "our DFT code", "known_error": "In our tests on 61 crystals, our DFT code and VASP agreed within 0.05 eV on a centre and 1 point on a share nine times in ten, but another choice of orbitals often changes a share by 10 to 60% of itself, and typically moves a centre by 0.1 eV, or by 0.3 for an early metal's d and 0.7 for a metal's p."}, "notes": ["Our DFT code projects the states on free atoms' orbitals, made orthogonal by Löwdin's method, and our own script averages over energy, so counts and shares are approximate.", "A shell's centre is the mean energy of the middle 80% of its filled states, over all its element's atoms, and its marks are the means around their 10% and 90% points. Its count includes its share of the bonds, so a formally empty shell has one too.", "What a shell has below the lowest energy that is counted, as in the 2s bands of N, O and F, is left out, so its count can be short.", "Energies are from the valence-band top, and states are counted down to −12 eV, or −17 for K 3p. A shell may have gaps between its marks, so its centre is a mean and needn't be a level. Weight in a distant band can pull a mark far out, and the centre too.", "The shares of the highest filled and the lowest empty state are means over any states that are degenerate with them. Those within 0.3 eV can differ, since a flatter band nearby can outweigh that state.", "The rest of the states lies in shells that aren't named, such as most elements' outer s, or in no orbital, as between the atoms. Most metals' empty p shells aren't projected on, so their neighbours' counts and shares take in part of that weight.", "The remaining notes are on the crystal's structure and ground state.", "r²SCAN can choose the wrong magnetic order, or give one to a crystal that really has none."], "caution": "The crystal's structure or ground state is in some doubt; see the notes after the results.", "values": {"filled_shells": {"K 3p": {"electrons_per_atom": 6.0, "centre_eV": -9.79, "lower_mark_eV": -9.9, "upper_mark_eV": -9.7}, "Cr 3d": {"electrons_per_atom": 3.6, "centre_eV": -4.58, "lower_mark_eV": -5.8, "upper_mark_eV": -0.6}, "F 2p": {"electrons_per_atom": 5.5, "centre_eV": -2.66, "lower_mark_eV": -4.9, "upper_mark_eV": -0.8}}, "shares_within_0.3_eV_of_the_valence_band_top_percent": {"F 2p": 71, "Cr 3d": 26, "the rest": 3}, "shares_within_0.3_eV_of_the_conduction_band_bottom_percent": {"Cr 3d": 61, "F 2p": 35, "the rest": 5}, "shares_of_the_highest_filled_state_percent": {"F 2p": 57, "Cr 3d": 40, "the rest": 3}, "shares_of_the_lowest_empty_state_percent": {"Cr 3d": 61, "F 2p": 34, "the rest": 5}}, "structure": {"cell": {"a": 10.805, "b": 7.804, "c": 4.895, "beta": 114.52}, "sites": [["K", "4i", 0.3282, 0, 0.6937], ["Cr", "2a", 0, 0, 0], ["F", "4i", 0.0974, 0, 0.7942], ["F", "4i", 0.4275, 0, 0.2936], ["F", "8j", 0.1089, 0.1608, 0.2397]], "relaxed_in": "r²SCAN", "starting_structure": "a calculated one from the Alexandria database"}, "ground_state": {"method": "r²SCAN", "program": "our DFT code", "energy_above_hull_meV_per_atom": 32, "magnetic_order": "ferrimagnetic", "kind_of_order_is_decided_in_this_method": false}, "notes_on_the_results": {"notes": ["The highest energy at which K 3p holds most of the states is −9.60 eV, and the next band begins 3.55 eV above that.", "The remaining notes are on the crystal's structure and ground state.", "The magnetic order is undecided, since the lowest states are too close to rank with confidence.", "Without a U, the gap in r²SCAN of a compound with moments on an open d shell can be several times too narrow."]}, "run_times": {"this_property": ["Our DFT code, r²SCAN single point with density of states (11 atoms, 175 k-points, 1,053-point k-mesh for the density of states, spin-polarised): 3.7 min on 4 vCPUs (Intel Xeon)."]}}